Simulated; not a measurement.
{"formula": "HgMnO3", "space_group": "P-1", "property": "band gap", "method": {"name": "HSE06, without phonons or spin–orbit coupling, but for the values that name the coupling", "program": "dft", "known_error": "In our tests on 44 magnetic insulators of 3d metals, HSE06 missed the measured gap, mostly an edge of absorption, by 0.7 eV on average, and was usually too wide."}, "notes": ["Whether the gap is direct is judged in the zone of the magnetic cell, which is twice as large as the crystal's primitive cell and folds its bands.", "Excitations within a partly filled d shell can absorb light far below this gap.", "That is with the moments along c, and is only an estimate, since a magnet's band edges may be other states in the two methods.", "The remaining notes are on the crystal's structure and ground state.", "r²SCAN+U can choose the wrong magnetic order, or give one to a crystal that really has none."], "structure": {"cell": {"a": 5.125, "b": 5.136, "c": 5.844, "alpha": 96.1, "beta": 109.5, "gamma": 119.09}, "sites": [["Hg", "2i", 0.2337, 0.1393, 0.3915], ["Mn", "2i", 0.3262, 0.6669, 0.9911], ["O", "2i", 0.1225, 0.6905, 0.2034], ["O", "2i", 0.2741, 0.93, 0.807], ["O", "2i", 0.488, 0.5184, 0.7893]], "relaxed_in": "r²SCAN+U (U = 1.7 eV on Mn)", "starting_structure": "a calculated one from the Open Quantum Materials Database"}, "values": {"band_gap_eV": 2.53, "gap_type": "indirect", "least_direct_gap_eV": 2.66, "band_gap_with_spin_orbit_eV": 2.51, "sizes_of_the_largest_moments_within_atomic_spheres_μB": {"Mn": 2.63}}, "ground_state": {"method": "r²SCAN+U", "program": "dft", "energy_above_hull_meV_per_atom": 44, "band_gap_eV": 1.57, "band_gap_with_spin_orbit_eV": 1.56, "magnetic_order": "antiferromagnetic"}, "notes_on_the_results": {"notes": ["The gap with spin–orbit coupling is HSE06's, less the 0.02 eV that the coupling takes from the gap in r²SCAN+U on this structure.", "The remaining notes are on the crystal's structure and ground state.", "The crystal's relaxation began in space group R-3 with 10 atoms in the primitive cell, and didn't keep that symmetry."]}, "run_times": {"this_property": ["HSE06 single point with band energies (20 atoms, 32 k-points, bands at 3 k-points, spin-polarised): 34 s on 16 vCPUs (AMD EPYC)."]}}